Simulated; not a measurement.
{"material": "amorphous SiO₂/largely crystalline HfO₂ with an oxide layer of Po, at 3.6×10¹⁴ cations/cm²", "family": "thinner and thicker dipole layers between amorphous silica and largely crystalline hafnia", "design": {"dopant": "Po", "codopant": null, "share": 50, "cations": 4}, "added_cations_1e14_per_cm2": {"Po": 3.63}, "method": "Learned potentials made this structure. NEP89 quenched the two films, and PET-MAD relaxed them, and then, with every mass set to 25 u, melted the middle of the stack at 5000 K, held it at 3200 K for 4.5 ps, cooled it to 1400 K in 9 ps and then to 100 K, and relaxed it. r²SCAN at 500 eV (PAW, Γ point, dipole correction) then relaxed it for up to 12 steps, towards 0.12 eV/Å. Atoms tagged 0 stayed where the potentials put them, and those tagged 2 moved as one body. The undoped stacks' and crystalline oxides' values were calculated beforehand in the DFT code, with the same PAW files. A threshold shift is the vacuum step of a blank, which is the same stack with a layer of HfO₂, less this stack's. The blank's layer has as many cations as this one. What HSE06 adds to the blank is taken from a blank with eight. No cell was tested for whether bonds still join the silica to the hafnia.", "check_against_measurements": "At this dose the method failed its check. With La, Al and Y, mean shifts from the blank were 0.165 V off, where predicting no shift gives 0.166, though the three came out in the measured order. From the stack with no layer, which wasn't the check's zero, they were 0.05 V off. The measured values were interpolated or scaled from other doses, and the other elements and quantities are unchecked at this one. No measured shift was compared for Po.", "limits": "There is no silicon channel, gate metal or fixed charge, and the layer was put at the interface by hand. The potentials have no explicit long-range electrostatics. PET-MAD's energies favour large dipoles more than r²SCAN's do, so it probably exaggerates differences between layers. The slab's free faces can set its gap. The melt's height is fixed by an assumed volume for each oxide, which the added thickness mostly repeats.", "note": "This is one small glass. Its step scatters from glass to glass by 0.6 to 1.2 V, depending on the layer, so only the mean of many is a prediction. A state's shares are as the DFT code divides it among the atoms, and another division would give other shares.", "zero_of_the_shifts": "The blank only adds HfO₂ to HfO₂, which should shift nothing, yet its vacuum step lies 0.21 ± 0.05 V from that of the stack with no layer, for an unknown cause. So the zero of these shifts is unsure by about that much, and those from the blank were mostly more negative than the measured ones.", "threshold_shift_of_all_cells_V": {"mean": -0.795, "standard_error": 0.072, "cells": 125, "mean_from_the_stack_with_no_layer": -0.567}, "r2SCAN": {"vacuum_step_hafnia_less_silica_eV": -1.198, "slab_gap_eV": 3.137, "highest_filled_state_shares": {"O": 0.95, "Si": 0.04, "Hf": 0.0, "Po": 0.01}, "lowest_empty_state_shares": {"O": 0.47, "Si": 0.04, "Hf": 0.02, "Po": 0.47}, "threshold_shift_V": -0.44, "largest_force_left_eV_per_angstrom": 0.088, "dopants": {"Po": {"effective_coordination_number": 3.28, "oxygen_bond_angstrom": 2.033, "share_of_its_oxygens_on_Si": 0.55, "share_of_its_oxygens_on_Hf": 0.27}}, "Si_O_Si_bridges": 43, "oxygens_on_one_Si": 10, "O_O_bonds": 0}, "HSE06_on_that_structure": {"vacuum_step_hafnia_less_silica_eV": -1.311, "slab_gap_eV": 4.186}, "structure_from_the_learned_potentials": {"cell_angstrom": [10.5, 10.5, 28.0], "elements": "O O Si O Si O Si O O O O Si O Si O O Si O O O O O O Si O O O O Si O O O Si Si Si O O Si O O Si O Si O O Si Si O O Si O Si Si O Si Si O O O O O O O O O O O Si O O Si Si O O Hf Hf O O O Hf Hf O O O O Hf Hf O Hf O Hf Hf O O O O O O O Hf Hf O O O O O O O O O Hf Hf O O O Hf Hf O O Hf O Hf O O O O Hf O Hf Hf O Hf Hf O O O O O Hf O Hf O O O O O O Po O Po Po O O O Po O", "tags": "000011001110110101010000001100001000010110110011101011110100011001001010111221221112122122212111212211112111122112121222212221112221122212121221111111111111", "positions_angstrom": [[2.664, 7.051, 7.495], [5.564, 3.476, 7.966], [6.219, 0.589, 6.996], [2.446, 10.055, 8.906], [1.252, 3.423, 13.522], [6.239, 2.112, 10.425], [6.163, 3.412, 6.466], [1.375, 8.033, 5.462], [10.381, 7.267, 12.495], [6.536, 6.244, 10.059], [1.289, 6.941, 14.711], [8.824, 4.387, 7.284], [1.541, 3.326, 15.069], [5.928, 1.121, 13.692], [7.292, 1.156, 8.108], [2.978, 1.068, 11.166], [5.41, 6.345, 5.972], [3.793, 7.053, 9.903], [6.736, 7.254, 5.663], [7.44, 10.033, 10.052], [0.376, 8.959, 7.714], [8.032, 5.595, 7.964], [9.531, 3.603, 8.524], [0.558, 3.048, 8.546], [3.46, 4.846, 8.545], [6.916, 9.828, 6.262], [4.797, 0.01, 18.994], [8.802, 1.403, 10.497], [0.179, 8.973, 6.115], [4.008, 6.889, 5.278], [3.392, 2.081, 8.567], [5.607, 4.732, 5.649], [2.628, 2.655, 10.975], [7.649, 8.38, 6.454], [3.836, 6.4, 8.422], [9.908, 4.815, 6.143], [5.872, 1.86, 5.999], [1.055, 6.419, 13.207], [5.21, 6.528, 7.571], [1.402, 8.017, 10.093], [8.973, 10.264, 10.592], [7.77, 8.082, 8.064], [2.724, 7.655, 10.953], [8.924, 7.229, 10.209], [9.162, 8.438, 5.816], [3.307, 0.58, 7.944], [7.703, 6.765, 9.109], [2.343, 6.669, 12.192], [2.654, 0.138, 13.571], [0.934, 4.253, 6.038], [2.453, 3.24, 12.464], [4.21, 3.451, 8.83], [7.317, 1.178, 9.738], [7.973, 3.954, 12.798], [1.046, 9.266, 9.125], [3.59, 10.479, 12.212], [0.987, 2.714, 5.416], [3.998, 3.443, 10.482], [1.383, 4.032, 7.567], [1.86, 5.415, 5.405], [4.829, 0.07, 7.692], [1.312, 2.938, 10.017], [7.854, 7.05, 12.733], [2.594, 0.757, 6.489], [7.766, 3.491, 6.484], [7.594, 1.202, 13.605], [0.278, 0.039, 5.609], [2.464, 6.873, 5.875], [3.389, 8.991, 11.614], [0.528, 1.597, 7.798], [9.009, 7.652, 11.765], [1.073, 1.298, 6.268], [4.712, 8.752, 16.995], [2.394, 5.254, 16.805], [9.114, 5.278, 18.589], [2.458, 8.767, 22.301], [0.987, 8.77, 20.907], [7.766, 6.736, 18.14], [8.958, 8.778, 20.7], [2.46, 1.765, 22.3], [8.869, 8.557, 18.51], [9.819, 0.052, 18.755], [5.225, 5.268, 17.195], [1.312, 0.018, 22.722], [2.15, 8.82, 16.853], [2.459, 5.263, 22.298], [10.375, 3.516, 21.185], [2.388, 3.574, 18.663], [7.712, 5.268, 22.285], [3.757, 7.015, 22.671], [5.122, 7.017, 21.195], [3.286, 1.716, 18.637], [3.755, 0.016, 22.676], [7.698, 3.802, 18.462], [9.748, 2.431, 16.773], [0.242, 0.134, 15.314], [8.958, 1.767, 20.703], [2.211, 10.376, 18.895], [0.99, 5.265, 20.902], [5.119, 0.017, 21.198], [3.576, 5.271, 18.514], [2.36, 6.98, 18.594], [4.6, 1.862, 17.117], [10.312, 5.336, 16.974], [3.704, 8.771, 20.715], [0.215, 2.146, 13.126], [10.107, 7.001, 19.153], [4.87, 3.504, 19.112], [7.128, 1.439, 17.713], [6.234, 8.768, 20.902], [5.123, 3.516, 21.195], [1.082, 3.567, 17.011], [10.229, 3.534, 19.066], [6.236, 1.765, 20.908], [0.58, 4.857, 13.172], [10.377, 7.017, 21.184], [3.416, 8.727, 18.582], [9.009, 7.02, 22.653], [6.566, 0.015, 22.72], [7.711, 8.768, 22.287], [8.962, 5.269, 20.7], [6.037, 7.208, 17.213], [1.312, 3.517, 22.722], [9.007, 0.02, 22.663], [3.708, 1.764, 20.714], [1.763, 1.622, 17.216], [0.875, 10.292, 17.258], [10.156, 8.49, 17.041], [7.713, 1.766, 22.291], [10.374, 0.02, 21.188], [3.756, 3.512, 22.671], [5.758, 0.06, 17.095], [8.883, 2.012, 18.47], [6.236, 5.268, 20.901], [6.567, 3.52, 22.716], [1.314, 7.014, 22.716], [4.904, 7.09, 19.029], [9.006, 3.519, 22.656], [1.212, 6.94, 16.738], [3.708, 5.263, 20.715], [6.032, 3.344, 17.393], [0.99, 1.768, 20.906], [6.568, 7.019, 22.715], [7.185, 9.126, 17.57], [5.358, 5.441, 13.128], [9.021, 9.314, 11.927], [6.356, 7.195, 15.228], [6.179, 3.914, 11.792], [5.409, 2.607, 13.237], [0.602, 0.128, 13.419], [8.463, 2.88, 14.476], [6.912, 3.449, 15.578], [5.676, 0.465, 15.134], [10.438, 10.093, 9.948], [5.929, 7.323, 13.282], [5.15, 0.109, 12.628]]}, "structure_after_r2SCAN": {"cell_angstrom": [10.5, 10.5, 28.0], "elements": "O O Si O Si O Si O O O O Si O Si O O Si O O O O O O Si O O O O Si O O O Si Si Si O O Si O O Si O Si O O Si Si O O Si O Si Si O Si Si O O O O O O O O O O O Si O O Si Si O O Hf Hf O O O Hf Hf O O O O Hf Hf O Hf O Hf Hf O O O O O O O Hf Hf O O O O O O O O O Hf Hf O O O Hf Hf O O Hf O Hf O O O O Hf O Hf Hf O Hf Hf O O O O O Hf O Hf O O O O O O Po O Po Po O O O Po O", "tags": "000011001110110101010000001100001000010110110011101011110100011001001010111221221112122122212111212211112111122112121222212221112221122212121221111111111111", "positions_angstrom": [[2.664, 7.051, 7.495], [5.564, 3.476, 7.966], [6.219, 0.589, 6.996], [2.446, 10.055, 8.906], [1.139, 3.474, 13.322], [6.194, 2.051, 10.378], [6.163, 3.412, 6.466], [1.375, 8.033, 5.462], [10.478, 7.412, 12.383], [6.591, 6.314, 10.112], [1.208, 6.926, 14.608], [8.824, 4.387, 7.284], [1.245, 3.404, 14.882], [5.934, 1.174, 13.454], [7.292, 1.156, 8.108], [2.936, 1.097, 11.113], [5.41, 6.345, 5.972], [3.841, 7.054, 9.898], [6.736, 7.254, 5.663], [7.425, 9.989, 10.006], [0.376, 8.959, 7.714], [8.032, 5.595, 7.964], [9.531, 3.603, 8.524], [0.558, 3.048, 8.546], [3.46, 4.846, 8.545], [6.916, 9.828, 6.262], [4.577, 0.09, 18.682], [8.776, 1.373, 10.461], [0.179, 8.973, 6.115], [4.008, 6.889, 5.278], [3.392, 2.081, 8.567], [5.607, 4.732, 5.649], [2.636, 2.692, 10.953], [7.649, 8.38, 6.454], [3.836, 6.4, 8.422], [9.908, 4.815, 6.143], [5.872, 1.86, 5.999], [1.054, 6.444, 13.098], [5.21, 6.528, 7.571], [1.426, 7.975, 10.025], [8.95, 10.243, 10.553], [7.77, 8.082, 8.064], [2.736, 7.656, 10.911], [8.977, 7.256, 10.163], [9.162, 8.438, 5.816], [3.307, 0.58, 7.944], [7.737, 6.783, 9.106], [2.398, 6.679, 12.158], [2.653, 0.151, 13.482], [0.934, 4.253, 6.038], [2.468, 3.293, 12.433], [4.21, 3.451, 8.83], [7.29, 1.136, 9.723], [8.011, 3.974, 12.621], [1.054, 9.257, 9.116], [3.587, 10.502, 12.128], [0.987, 2.714, 5.416], [4.012, 3.462, 10.469], [1.383, 4.032, 7.567], [1.86, 5.415, 5.405], [4.829, 0.07, 7.692], [1.316, 2.971, 10.004], [7.938, 7.03, 12.709], [2.594, 0.757, 6.489], [7.766, 3.491, 6.484], [7.59, 1.232, 13.393], [0.278, 0.039, 5.609], [2.464, 6.873, 5.875], [3.368, 9.014, 11.539], [0.528, 1.597, 7.798], [9.049, 7.677, 11.725], [1.073, 1.298, 6.268], [4.476, 8.834, 16.666], [2.124, 5.302, 16.617], [8.842, 5.352, 18.265], [2.254, 8.846, 21.97], [0.783, 8.849, 20.577], [7.543, 6.817, 17.785], [8.754, 8.857, 20.37], [2.256, 1.844, 21.97], [8.637, 8.632, 18.183], [9.595, 0.119, 18.467], [5.012, 5.335, 16.842], [1.108, 0.097, 22.391], [1.887, 8.885, 16.611], [2.255, 5.342, 21.968], [10.172, 3.595, 20.854], [2.19, 3.626, 18.439], [7.508, 5.347, 21.954], [3.553, 7.095, 22.34], [4.918, 7.096, 20.864], [3.092, 1.785, 18.323], [3.552, 0.095, 22.345], [7.47, 3.86, 18.151], [9.53, 2.385, 16.496], [0.102, 0.204, 14.992], [8.755, 1.846, 20.372], [1.989, 10.462, 18.602], [0.786, 5.345, 20.571], [4.916, 0.096, 20.867], [3.394, 5.334, 18.215], [2.159, 7.052, 18.35], [4.391, 1.944, 16.781], [10.028, 5.363, 16.655], [3.5, 8.85, 20.384], [0.2, 2.16, 12.845], [9.93, 7.066, 18.77], [4.686, 3.585, 18.774], [6.892, 1.503, 17.447], [6.03, 8.847, 20.571], [4.919, 3.595, 20.864], [0.845, 3.635, 16.838], [10.011, 3.609, 18.725], [6.032, 1.844, 20.578], [0.51, 4.915, 12.901], [10.173, 7.096, 20.853], [3.198, 8.811, 18.27], [8.805, 7.099, 22.322], [6.362, 0.094, 22.389], [7.507, 8.848, 21.956], [8.758, 5.348, 20.369], [5.809, 7.294, 16.852], [1.108, 3.596, 22.391], [8.803, 0.099, 22.333], [3.504, 1.843, 20.384], [1.576, 1.702, 16.923], [0.644, 10.396, 16.98], [9.893, 8.607, 16.706], [7.51, 1.845, 21.96], [10.17, 0.099, 20.857], [3.552, 3.592, 22.34], [5.552, 0.122, 16.808], [8.626, 2.066, 18.198], [6.032, 5.347, 20.57], [6.363, 3.6, 22.385], [1.11, 7.094, 22.386], [4.705, 7.161, 18.686], [8.803, 3.598, 22.325], [0.927, 7.008, 16.617], [3.504, 5.342, 20.384], [5.82, 3.415, 17.044], [0.786, 1.847, 20.575], [6.364, 7.098, 22.384], [6.953, 9.188, 17.258], [5.381, 5.434, 12.893], [8.969, 9.336, 11.909], [6.131, 7.33, 14.858], [6.231, 3.938, 11.644], [5.394, 2.657, 13.036], [0.637, 0.164, 13.158], [8.462, 2.883, 14.301], [6.894, 3.511, 15.315], [5.616, 0.55, 14.882], [10.449, 10.062, 9.972], [5.956, 7.31, 12.889], [5.169, 0.125, 12.42]]}, "run_times": ["melt and quench of 2 cells with the learned potential PET-MAD, 64 runs (156 atoms): 1,996 to 5,693 s each on 4 vCPUs (AMD EPYC, Intel Xeon).", "r²SCAN relaxation, 128 runs (156 atoms): 351 to 2,498 s each on 16 vCPUs (AMD EPYC, Intel Xeon).", "HSE06 single point, 4 runs (156 atoms): 860 to 1,402 s each on 16 vCPUs (AMD EPYC, Intel Xeon)."]}